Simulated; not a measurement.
{"formula": "Ba3Zn2P4", "space_group": "C2/m", "property": "band gap", "method": {"name": "HSE06, without phonons or spin–orbit coupling, but for the values that name the coupling", "program": "dft"}, "notes": ["HSE06's band edges were sought on its k-mesh, at points where the ground state's bands lie at or near their edges, and where its own levels pointed to a narrower gap. So a place that symmetry doesn't fix is usually taken from those bands, and is only rough.", "The change that spin–orbit coupling makes to the gap is from HSE06 made self-consistent with it.", "Coordinates of k are in the reciprocal axes of the conventional cell."], "caution": "The crystal's structure or ground state is in some doubt; see the notes after the results.", "values": {"band_gap_eV": 0.18, "gap_type": "indirect", "valence_top_at": "zone-boundary point k = (1, 0, −0.5)", "conduction_bottom_at": "zone-boundary point k = (0, 0, 0.5)", "least_direct_gap_eV": 0.31, "least_direct_gap_at": "near k = (0.49, 0, −0.48)", "band_gap_with_spin_orbit_eV": 0.18, "least_direct_gap_with_spin_orbit_eV": 0.31}, "structure": {"cell": {"a": 16.504, "b": 4.348, "c": 6.996, "beta": 113.8}, "sites": [["Ba", "2a", 0, 0, 0], ["Ba", "4i", 0.1446, 0, 0.5783], ["Zn", "4i", 0.3299, 0, 0.0416], ["P", "4i", 0.2059, 0, 0.1545], ["P", "4i", 0.4874, 0, 0.3303]], "relaxed_in": "r²SCAN+rVV10", "starting_structure": "a calculated one, made by putting other elements into a structure from the Materials Project or the Crystallography Open Database and relaxing it with the learned potential PET-OMat"}, "ground_state": {"method": "r²SCAN+rVV10", "program": "dft", "energy_above_hull_meV_per_atom": 8, "band_gap_eV": 0.0, "magnetic_order": "none"}, "notes_on_the_results": {"notes": ["The remaining notes are on the crystal's structure and ground state.", "The ground state's bands, in r²SCAN+rVV10, touch or overlap only slightly, and that functional can close a real gap."], "on_the_method": {"known_error": "In our tests on 27 semiconductors to which it gave under 1 eV, HSE06 missed the measured gap by 0.2 eV on average."}}, "run_times": {"this_property": ["HSE06 single point with band energies, 18 runs (9 atoms): from 16 s (36 k-points, bands at 5 k-points) to 36 s (50 k-points, bands at 11 k-points) on 16 vCPUs (AMD EPYC), summing to 6.5 min.", "r²SCAN+SOC single point with band energies (9 atoms, 135 k-points, with a search for the band edges over many further k-points): 28 s on 16 vCPUs (AMD EPYC).", "HSE06+SOC single point with band energies, 4 runs (9 atoms, 50 k-points): from 2.4 min (bands at 11 k-points) to 3.4 min (bands at 4 k-points) on 16 vCPUs (AMD EPYC), summing to 12 min.", "r²SCAN single point (9 atoms, 48 k-points): 7 s on 4 vCPUs (AMD EPYC).", "r²SCAN single point (9 atoms, 384 k-points): 12 s on 16 vCPUs (AMD EPYC).", "r²SCAN single point with band energies (9 atoms, 192 k-points, bands at 282 k-points): 14 s on 16 vCPUs (AMD EPYC).", "r²SCAN single point with band energies, 2 runs (9 atoms, 192 k-points): 14 s (bands at 10 k-points) and 16 s (bands at 22 k-points) on 4 vCPUs (AMD EPYC).", "Together these used 5.2 vCPU-hours."]}}